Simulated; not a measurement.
{"material": "amorphous Al₂₉Zr₂₉La₂₅Hf₁₇ oxide", "family": "amorphous high-κ oxides", "design": {"base": "Zr", "second": "Hf", "second_percent": 17, "third": "Al", "third_percent": 29, "fourth": "La", "fourth_percent": 25, "nitrogen": 0}, "nominal_atomic_percent": {"Al": 10.62, "Hf": 6.23, "La": 9.16, "O": 63.37, "Zr": 10.62}, "method": "One cell of this glass, which learned potentials quenched from the melt and DFT then relaxed. One cell's values scatter about the glass's. Springs kept the hot anions from pairing. So fast a quench leaves more disorder than a real glass has, and the composition may really crystallise or unmix. VASP then calculated the cells in r²SCAN+rVV10 at one k-point, without spin. A cell counts as relaxed if no force is over 0.15 eV/Å. A learned potential proposes how the ions follow a strain or a field, and directions in which it slides are pinned. That can leave one cell's modulus a fifth too high. The moduli are Voigt's averages, an upper bound. Neighbours are counted within 1.32 times the cation's usual distance to its three nearest anions, and their means are over the cations. The mean bond length averages each kind of bond's median. The formation energy is from the elements' crystals and molecules, whose runs had their own cutoff and k-meshes, with no correction. The electrons' responses are plain r²SCAN's. The spectrum is of independent electrons on a finer mesh, with the empty bands raised by HSE06's shift. Tauc's line is fitted where α is 30,000 to 200,000 per cm, and no gap is given where it ends well below the cells' lowest transitions. The index is at 633 nm, from ε∞ in a finite field, with that spectrum's dispersion.", "check_against_measurements": {"summary": "Against measurements on dense films and bulk glasses of oxides and oxynitrides, this method's mean error, and its root-mean-square error in a change, were: density 1% low and 5% (45 cases); Young's modulus 18% low and 21% (29 cases); index 1% high and 3% (34 cases); dielectric constant κ 3% low and 37% (76 cases); Tauc gap 13% low and 23% (31 cases, and 1 with no value). Over amorphous materials of all sorts, they were 1% high and 2% for 50 bond lengths, and 1% high and 13% for 53 coordination numbers. No formation energy or thermal conductivity was compared.", "properties": {"density": {"bar": "met", "least_change_taken_as_resolved": "12%"}, "Young's modulus": {"bar": "missed, with an error in a change of 21% (23% among films), against a bar of 11% and 64% for predicting no change", "least_change_taken_as_resolved": "26%"}, "refractive index": {"bar": "missed, with an error in a change of 4.1% among films, against a bar of 3.5% and 19% for predicting no change", "least_change_taken_as_resolved": "7%"}, "dielectric constant κ": {"bar": "missed, with an error in a change of 37% (45% among films), against a bar of 15% and 90% for predicting no change", "least_change_taken_as_resolved": "57%"}, "Tauc gap": {"bar": "missed, with an error in a change of 23%, against a bar of 9% and 39% for predicting no change", "least_change_taken_as_resolved": "26%"}, "mean bond length": {"bar": "missed, with an error in a change of 2.7% among films, against a bar of 2% and 22% for predicting no change", "least_change_taken_as_resolved": "4%"}, "mean coordination number": {"bar": "missed, with an error in a change of 13% (15% among films), against a bar of 10% and 69% for predicting no change", "least_change_taken_as_resolved": "17%"}}}, "atoms_in_the_cell": {"Al": 11, "Hf": 6, "La": 9, "O": 64, "Zr": 11}, "density_g_per_cm3": 5.692, "youngs_modulus_gpa": 125.616, "mean_coordination": 5.919, "mean_bond_length_angstrom": 2.161, "formation_energy_ev_per_atom": -3.591, "static_dielectric_constant": 18.78, "refractive_index": 1.993, "tauc_gap_ev": 5.35, "bulk_modulus_gpa": 111.838, "shear_modulus_gpa": 47.843, "electronic_dielectric_constant": 3.859, "hse06_gap_between_levels_at_gamma_ev": 5.165, "failures": [], "structure_from_the_learned_potential": {"cubic_cell_side_angstrom": 11.062, "positions_angstrom": {"Al": [[9.47, 4.155, 7.039], [5.664, 4.217, 3.557], [7.478, 6.035, 8.318], [10.511, 6.239, 4.732], [3.779, 10.395, 2.453], [0.276, 8.59, 7.498], [9.874, 10.985, 9.17], [7.635, 6.056, 5.579], [1.123, 5.405, 7.558], [3.676, 10.693, 10.528], [3.962, 1.657, 7.987]], "Hf": [[7.923, 3.887, 10.377], [6.631, 0.513, 8.664], [0.765, 1.112, 3.694], [2.03, 4.205, 4.226], [2.334, 8.647, 4.96], [4.041, 9.548, 7.616]], "La": [[10.251, 4.295, 1.962], [9.864, 9.356, 4.114], [4.188, 5.518, 6.741], [4.264, 1.422, 4.911], [9.98, 6.707, 9.974], [8.193, 1.604, 4.657], [6.136, 1.534, 1.019], [0.907, 0.629, 6.845], [0.638, 9.456, 0.314]], "O": [[7.821, 8.891, 2.89], [2.809, 0.81, 2.715], [8.502, 4.595, 8.419], [10.007, 9.145, 6.481], [8.434, 2.711, 0.893], [7.021, 5.215, 4.188], [6.843, 10.599, 10.506], [7.325, 5.932, 10.024], [9.539, 8.297, 0.535], [1.547, 10.477, 4.606], [0.158, 2.065, 0.36], [11.0, 9.626, 8.92], [3.215, 9.238, 9.637], [1.974, 3.804, 10.968], [4.329, 9.329, 5.589], [0.518, 7.654, 4.828], [10.108, 4.394, 10.53], [0.274, 6.898, 7.877], [9.584, 10.773, 10.871], [5.297, 5.358, 2.223], [1.377, 2.909, 2.671], [8.471, 10.842, 8.133], [4.538, 0.423, 9.197], [2.335, 2.275, 8.821], [4.012, 2.254, 0.22], [3.939, 7.105, 0.604], [7.278, 2.15, 9.568], [6.747, 7.722, 0.874], [4.447, 3.385, 8.054], [10.691, 1.411, 8.769], [8.089, 5.359, 1.338], [0.082, 4.76, 4.117], [3.372, 6.921, 4.75], [7.944, 0.174, 1.954], [0.004, 4.07, 7.797], [2.103, 0.187, 0.034], [5.619, 1.303, 7.002], [9.393, 6.771, 3.482], [3.199, 0.429, 6.946], [1.873, 2.198, 5.129], [4.191, 3.98, 4.585], [8.855, 2.825, 6.214], [1.935, 5.072, 6.077], [7.679, 10.347, 5.28], [5.196, 10.779, 3.482], [2.973, 8.859, 2.865], [7.484, 7.809, 5.455], [6.538, 5.753, 6.912], [10.983, 10.819, 2.297], [9.981, 2.186, 3.051], [2.347, 5.299, 8.805], [2.424, 5.411, 2.686], [6.085, 9.612, 7.756], [5.641, 7.602, 3.404], [9.336, 5.653, 6.002], [10.387, 0.574, 5.049], [4.574, 10.537, 0.927], [5.926, 3.929, 10.988], [8.37, 7.542, 8.255], [1.849, 9.179, 6.934], [4.594, 5.718, 9.682], [1.159, 7.34, 10.604], [6.117, 2.535, 3.339], [3.827, 7.555, 7.857]], "Zr": [[7.522, 6.789, 2.665], [7.861, 9.463, 0.771], [2.193, 2.006, 1.011], [3.761, 6.845, 2.722], [8.02, 9.114, 7.039], [9.62, 1.116, 1.319], [6.145, 9.234, 4.398], [3.012, 7.145, 9.804], [3.767, 3.817, 9.883], [5.764, 5.999, 0.28], [0.535, 3.056, 9.603]]}}, "structure_relaxed_by_dft": {"cubic_cell_side_angstrom": 11.066, "positions_angstrom": {"Al": [[9.474, 4.161, 7.04], [5.669, 4.225, 3.569], [7.478, 6.037, 8.331], [10.515, 6.247, 4.727], [3.779, 10.403, 2.455], [0.281, 8.592, 7.504], [9.868, 10.986, 9.176], [7.637, 6.073, 5.587], [1.125, 5.404, 7.561], [3.692, 10.691, 10.537], [3.943, 1.654, 8.01]], "Hf": [[7.927, 3.886, 10.377], [6.624, 0.515, 8.67], [0.775, 1.115, 3.684], [2.037, 4.207, 4.225], [2.34, 8.653, 4.96], [4.046, 9.547, 7.613]], "La": [[10.278, 4.271, 1.948], [9.881, 9.369, 4.111], [4.189, 5.515, 6.755], [4.257, 1.409, 4.934], [9.984, 6.707, 9.978], [8.2, 1.591, 4.658], [6.14, 1.551, 1.044], [0.891, 0.614, 6.834], [0.634, 9.464, 0.314]], "O": [[7.811, 8.898, 2.886], [2.798, 0.803, 2.713], [8.499, 4.592, 8.42], [10.02, 9.158, 6.49], [8.439, 2.696, 0.885], [7.016, 5.232, 4.197], [6.844, 10.611, 10.511], [7.337, 5.931, 10.037], [9.531, 8.299, 0.532], [1.55, 10.485, 4.612], [0.152, 2.068, 0.37], [10.998, 9.63, 8.924], [3.244, 9.243, 9.636], [1.967, 3.798, 10.963], [4.327, 9.339, 5.587], [0.517, 7.667, 4.805], [10.11, 4.393, 10.529], [0.279, 6.898, 7.876], [9.574, 10.779, 10.875], [5.309, 5.362, 2.234], [1.393, 2.916, 2.667], [8.468, 10.848, 8.142], [4.545, 0.446, 9.22], [2.337, 2.279, 8.839], [4.016, 2.266, 0.229], [3.942, 7.105, 0.598], [7.274, 2.154, 9.57], [6.749, 7.716, 0.872], [4.437, 3.377, 8.063], [10.696, 1.403, 8.776], [8.108, 5.351, 1.34], [0.091, 4.774, 4.102], [3.374, 6.918, 4.746], [7.943, 0.181, 1.974], [0.001, 4.076, 7.805], [2.116, 0.18, 0.031], [5.599, 1.289, 6.998], [9.376, 6.788, 3.505], [3.187, 0.42, 6.968], [1.866, 2.2, 5.125], [4.193, 3.978, 4.588], [8.872, 2.826, 6.211], [1.931, 5.071, 6.078], [7.685, 10.354, 5.283], [5.188, 10.797, 3.492], [2.969, 8.867, 2.862], [7.477, 7.824, 5.462], [6.543, 5.763, 6.92], [10.983, 10.808, 2.297], [10.003, 2.173, 3.048], [2.354, 5.304, 8.801], [2.435, 5.411, 2.678], [6.089, 9.618, 7.764], [5.643, 7.608, 3.404], [9.34, 5.656, 6.0], [10.393, 0.565, 5.035], [4.588, 10.539, 0.934], [5.938, 3.932, 11.005], [8.379, 7.542, 8.252], [1.854, 9.174, 6.936], [4.609, 5.724, 9.665], [1.162, 7.35, 10.604], [6.134, 2.544, 3.35], [3.827, 7.555, 7.846]], "Zr": [[7.526, 6.781, 2.658], [7.843, 9.463, 0.78], [2.193, 2.008, 0.999], [3.764, 6.851, 2.718], [8.027, 9.123, 7.044], [9.614, 1.106, 1.317], [6.152, 9.241, 4.389], [3.021, 7.15, 9.798], [3.766, 3.828, 9.889], [5.765, 5.996, 0.28], [0.525, 3.05, 9.603]]}}, "run_times": ["melt and quench on the learned potential PET-MAD-S 1.6 (with VASP's single points, to correct its pressure), 6 runs (101 atoms): 9,499 to 10,037 s each on 4 vCPUs (AMD EPYC).", "r²SCAN+rVV10 relaxation in VASP, 6 runs (101 atoms): 288 to 2,576 s each on 16 vCPUs (AMD EPYC, Intel Xeon).", "r²SCAN response to a field in VASP, 4 runs (101 atoms): 2,012 to 4,145 s each on 16 vCPUs (AMD EPYC, Intel Xeon).", "r²SCAN+rVV10 force constants in VASP, 4 runs (101 atoms): 716 to 1,916 s each on 16 vCPUs (AMD EPYC, Intel Xeon).", "r²SCAN+rVV10 elastic constants in VASP, 6 runs (101 atoms): 792 to 3,445 s each on 16 vCPUs (AMD EPYC, Intel Xeon).", "HSE06 levels in VASP, 4 runs (101 atoms): 356 to 636 s each on 16 vCPUs (AMD EPYC).", "r²SCAN optical spectrum in VASP, 4 runs (101 atoms): 772 to 1,468 s each on 16 vCPUs (AMD EPYC, Intel Xeon)."]}